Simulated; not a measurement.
{"material": "amorphous HfO₂", "defect": "P in place of Hf", "method": "These results are calculated by density functional theory, in the hybrid HSE06 unless a key names another functional. The film is modelled by 6 periodic cells, with no surface, which were chosen from 12 for a low energy and a wide gap. First the learned potential PET-MAD-S 1.6 quenched them from the melt at about 70 K/ps, with springs to keep hot anions from pairing. r²SCAN then aged each by keeping whichever of over 100 local disturbances lowered it, and r²SCAN+rVV10 relaxed it to zero stress. Plain r²SCAN then relaxed its atoms once more. Each site is a random Hf atom of a cell. The film only relaxes about the defect, and isn't melted or annealed with it, so an impurity that was there during growth may be bonded otherwise. Our plane-wave PAW DFT code relaxed each charge at fixed volume and spin, first in r²SCAN (500 eV) from distorted starts and from the neighbouring charges' structures, and then in HSE06 (450 eV) from the best of those, at Γ. Spin–orbit coupling and zero-point motion are left out. Charged cells have Kumagai and Oba's correction, and vertical levels that of Gake et al., both in our own code, with the film's dielectric constants from perturbation theory in r²SCAN, at Γ in one to three of its cells.", "known_error": "In our tests, mostly on vacancies, H and main-group guests in oxides and nitrides, a site's thermodynamic level in HSE06 moved by 0.05 eV in VASP at the same structures (root mean square), by 0.2 in a cell four times as large, and by 0.2 with 60% more starts, which moved a mean of six sites by 0.1. Most hardly moved, and a few by 1 eV or more. Those starts moved HSE06's vertical levels by 0.4 eV, and formation energies in both HSE06 and r²SCAN by 0.2, apart from two sites in Si₃N₄. Where we compared them, HSE06's gaps of such cells lay from about 1.5 eV under measured ones (SiO₂ and AlN) to about 1 over (Nb₂O₅), so whether a level near an edge is in a real film's gap isn't settled.", "check_against_measurements": "In HSE06, eleven vertical levels in amorphous oxides were 0.9 eV from measured absorption, photoemission and detrapping energies (root mean square), which misses our bar of 0.6, though an absorption also has the attraction that these leave out. The error in a change was 1.2 eV, against 2.1 for predicting none. HSE06's thermodynamic levels in two silicate glasses failed against redox potentials in melts: under 80% of pairs were in order, and changes were worse than predicting none. A melt compensates each charge and these cells don't, and the errors follow the defect's charge, by about 1 eV for each unit.", "definitions": "A level is the Fermi level at which two relaxed charges are equal in energy, whatever barrier lies between them. A vertical level keeps the atoms of its first charge, and has no attraction between electron and hole. Each method's edges are its own highest filled and lowest empty levels of the same cell with nothing added. They can be tail states, and they and the film's own traps can lie on the miscoordinated atoms that a fast quench leaves. U is the level at which a charge gains an electron less that at which it loses one. It is given only at sites where every carrier is on or beside the defect, and the spin on the P changes in both steps with no bond between anions made or broken, so its mean needn't be the difference of the mean levels. A carrier counts as spread if under about half of it lies in a sphere of 15 atoms' volume. So small a cell can't hold a shallow, hydrogen-like state. A state with no unpaired electron is spin-restricted. Each method has its own state of each charge, which is the lowest that it found, except that one with a spread carrier has to be 0.7 eV lower to count, and one with a carrier trapped elsewhere 0.5 eV. Charges that weren't tried can be lower, as the film itself can trap further carriers. A bond is any contact within 0.45 Å of the covalent radii's sum that no third atom bridges at over 80°. Formation energies have the Fermi level at the method's own valence edge, and exchange atoms with black P and hcp Hf. They leave out what the glass itself gained, where undoing the defect shows a gain. If the P held all the change, its formal valence would be the charge plus 4.", "charges_tried": ["+1", "0", "−1"], "sites": 5, "further_sites_left_out_as_their_cells_began_to_crystallise_in_the_search": ["site 2 of 6"], "levels": [{"charges": "+1/0", "above_valence_edge_in_hse06_ev": {"mean": 4.62, "standard_deviation": 0.28, "sites": 5}, "below_conduction_edge_in_hse06_ev": {"mean": 1.04, "standard_deviation": 0.34, "sites": 5}, "above_valence_edge_by_site_in_hse06_ev": [4.75, 4.12, 4.76, 4.7, 4.76], "above_valence_edge_in_r2scan_ev": {"mean": 3.71, "standard_deviation": 0.27, "sites": 5}}, {"charges": "0/−1", "above_valence_edge_in_hse06_ev": {"mean": 2.6, "standard_deviation": 0.31, "sites": 5}, "below_conduction_edge_in_hse06_ev": {"mean": 3.05, "standard_deviation": 0.35, "sites": 5}, "above_valence_edge_by_site_in_hse06_ev": [2.71, 2.83, 2.8, 2.06, 2.6], "above_valence_edge_in_r2scan_ev": {"mean": 1.92, "standard_deviation": 0.32, "sites": 5}}, {"charges": "+1/−1", "above_valence_edge_in_hse06_ev": {"mean": 3.61, "standard_deviation": 0.17, "sites": 5}, "below_conduction_edge_in_hse06_ev": {"mean": 2.04, "standard_deviation": 0.25, "sites": 5}, "above_valence_edge_by_site_in_hse06_ev": [3.73, 3.47, 3.78, 3.38, 3.68], "above_valence_edge_in_r2scan_ev": {"mean": 2.81, "standard_deviation": 0.19, "sites": 5}}], "vertical_levels": [{"from_charge": "0", "to_charge": "+1", "above_valence_edge_in_hse06_ev": {"mean": 1.02, "standard_deviation": 0.36, "sites": 5}, "below_conduction_edge_in_hse06_ev": {"mean": 4.64, "standard_deviation": 0.42, "sites": 5}, "above_valence_edge_by_site_in_hse06_ev": [1.47, 0.87, 1.32, 0.58, 0.85]}, {"from_charge": "0", "to_charge": "−1", "above_valence_edge_in_hse06_ev": {"mean": 4.51, "standard_deviation": 0.3, "sites": 5}, "below_conduction_edge_in_hse06_ev": {"mean": 1.14, "standard_deviation": 0.33, "sites": 5}, "above_valence_edge_by_site_in_hse06_ev": [4.61, 4.75, 4.69, 4.01, 4.51]}, {"from_charge": "−1", "to_charge": "0", "above_valence_edge_in_hse06_ev": {"mean": 0.96, "standard_deviation": 0.29, "sites": 5}, "below_conduction_edge_in_hse06_ev": {"mean": 4.69, "standard_deviation": 0.33, "sites": 5}, "above_valence_edge_by_site_in_hse06_ev": [1.04, 1.15, 1.27, 0.54, 0.82]}], "u_by_charge_in_hse06_ev": {"0": {"mean": -2.02, "standard_deviation": 0.48, "sites": 5}}, "states_in_hse06": [{"charge": "+1", "sites_where_it_is_the_lowest_of_the_charges_tried_somewhere_in_the_gap": 5, "sites_by_unpaired_electrons": {"0": 5}, "bonds_of_the_added_P": {"O": {"mean_number": 4.2, "mean_length_angstrom": 1.57}}, "formation_energy_in_r2scan_ev": {"mean": 3.46, "standard_deviation": 0.85, "sites": 5}}, {"charge": "0", "sites_by_where_its_carriers_lie": {"on or beside the defect": 5}, "sites_where_it_is_the_lowest_of_the_charges_tried_somewhere_in_the_gap": 0, "sites_by_unpaired_electrons": {"1": 5}, "sites_by_element_with_most_spin": {"P": 5}, "spin_on_the_added_P_where_the_state_has_unpaired_electrons": {"mean": 0.52, "standard_deviation": 0.04, "sites": 5}, "bonds_of_the_added_P": {"O": {"mean_number": 3.4, "mean_length_angstrom": 1.62}}, "formation_energy_in_r2scan_ev": {"mean": 7.16, "standard_deviation": 0.73, "sites": 5}}, {"charge": "−1", "sites_by_where_its_carriers_lie": {"on or beside the defect": 5}, "sites_where_it_is_the_lowest_of_the_charges_tried_somewhere_in_the_gap": 5, "sites_by_unpaired_electrons": {"0": 5}, "bonds_of_the_added_P": {"O": {"mean_number": 3.0, "mean_length_angstrom": 1.63}, "Hf": {"mean_number": 0.4, "mean_length_angstrom": 2.85}}, "formation_energy_in_r2scan_ev": {"mean": 9.08, "standard_deviation": 0.92, "sites": 5}}], "film": {"cells": 6, "atoms_in_a_cell": {"Hf": 36, "O": 72}, "atoms_of_all_its_cells_by_number_of_bonds_in_r2scan": {"Hf": {"5": 4, "6": 77, "7": 113, "8": 20, "9": 2}, "O": {"2": 9, "3": 265, "4": 152, "5": 6}}, "density_in_r2scan_rvv10_g_per_cm3": 9.64, "static_dielectric_constant_in_r2scan": 19.14, "electronic_dielectric_constant_in_r2scan": 4.52, "gap_in_hse06_ev": 5.62, "gap_in_r2scan_ev": 4.49, "cells_found_to_trap_one_hole_stably_with_nothing_added_in_hse06": "6 of 6", "level_of_that_hole_above_valence_edge_in_hse06_ev": {"mean": 1.0, "standard_deviation": 0.14, "sites": 6}, "cells_found_to_trap_one_electron_stably_with_nothing_added_in_hse06": "5 of 5", "level_of_that_electron_above_valence_edge_in_hse06_ev": {"mean": 5.04, "standard_deviation": 0.13, "sites": 5}}, "run_times": ["a batch of r²SCAN relaxations in our DFT code, 107 runs (108 atoms): 16 to 833 s each on 16 vCPUs (AMD EPYC, Intel Xeon).", "a batch of HSE06 relaxations in our DFT code, 35 runs (108 atoms): 60 to 637 s each on 16 vCPUs (AMD EPYC).", "a batch of HSE06 single points in our DFT code, 6 runs (108 atoms): 221 to 291 s each on 16 vCPUs (AMD EPYC)."]}